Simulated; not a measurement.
{"formula": "MoNi2Rh", "space_group": "I-4m2", "property": "optical response and colour of a metal", "method": {"name": "r²SCAN", "program": "dft", "known_error": "In our tests on 21 metals, its reflectance near 633 nm missed the measured one by 4 percentage points in the median, but by 19 to 28 in copper, TiN and AuAl₂, and in an earlier test by 38 in VN."}, "notes": ["The spectrum is that of independent particles, without local fields or spin–orbit coupling. The free electrons' damping isn't calculated, but taken as 0.1 eV. The transitions between bands are smeared by 0.1 eV, and their lifetimes, which would smooth peaks and dips, are left out.", "A reflectance is a flat surface's at normal incidence, and the colour is that of its mirror reflection in daylight. They and ε are means over polarisations. The film is free-standing and has that mean ε, and the sunlight is AM1.5G. The sphere is far smaller than the wavelength, and a value for a range is a mean over photon energy.", "The lowest plasmon is taken as the first energy at which ε₁ rises through zero with an ε₂ under 2, or under 5 if that zero is sharp. The strongest peak of energy loss can lie far higher. Over 8 eV ε₁ often grazes zero, so the plasmon can be many eV wide, and another zero could have counted. Its energy hasn't been tested against measurement."], "caution": "The crystal's structure or ground state is in some doubt; see the notes after the results.", "values": {"unscreened_plasma_energy_of_free_electrons_eV": 4.83, "least_unscreened_plasma_energy_over_polarisations_eV": 4.2, "polarisation_of_plasmon_and_onset": "across c", "lowest_plasmon_eV": 9.49, "interband_onset_eV": null, "reflectance_percent": {"450 nm": 73, "550 nm": 65, "633 nm": 63, "650 nm": 63}, "permittivity_at_633_nm": {"ε1": 9.8, "ε2": 40}, "interband_ε2": {"0.5 eV": 47, "0.75 eV": 42, "1 eV": 50, "1.25 eV": 45, "1.5 eV": 48, "2 eV": 40, "3 eV": 30, "5 eV": 7.4}, "colour_CIELAB": {"L*": 84, "a*": 1, "b*": -6, "C*": 6}, "sunlight_absorbed_by_an_opaque_piece_percent": 35, "daylight_through_a_10_nm_film_percent": 8, "width_of_hyperbolic_range_eV": 0.0, "absorption_of_a_small_sphere_in_water_um2_per_um3": {"400 to 700 nm": 5.9, "700 to 1350 nm": 2.6}, "mean_interband_ε2_from_800_to_2500_nm": 46}, "structure": {"cell": {"a": 3.649, "c": 7.488}, "sites": [["Mo", "2a", 0, 0, 0], ["Ni", "2b", 0, 0, 0.5], ["Ni", "2c", 0, 0.5, 0.25], ["Rh", "2d", 0, 0.5, 0.75]], "relaxed_in": "r²SCAN", "starting_structure": "a calculated one from the Alexandria database"}, "ground_state": {"method": "r²SCAN", "program": "dft", "energy_above_hull_meV_per_atom": 25, "magnetic_order": "none"}, "notes_on_the_results": {"notes": ["The free electrons' plasma energy is 4.83 eV (5.1 across c and 4.2 along c). The plasmon is given for light polarised across c, where the crystal conducts best. That polarisation's ε₁ first rises through zero at 0.68 eV, but with an ε₂ of 54 that is too damped to count as a plasmon. The lowest zero that is sharp, or has little loss, is the plasmon at 9.49 eV.", "Up to 8 eV, the mean ε₂ of the transitions between bands has local peaks of 50 at 1.0 eV and 52 at 2.6 eV. For light polarised across c, the ε₂ of the transitions between bands is already over 1 at 0.3 eV, the lowest energy that is looked at, so no onset is given. A clear window, in which it stays under 1 just above the plasmon, is looked for only where the plasmon lies under 5 eV.", "The absorption of a small sphere of it in water has no strong, clear peak between 0.5 and 5 eV, but rises to 60 μm² per μm³ by 5 eV. The sphere's plasmon needs ε₁ near −3.5 and a small ε₂.", "From 2.24 eV to 2.59 eV, ε₁ is negative for one polarisation and positive for another, and that is the widest of several such stretches. But to count as hyperbolic it has to be larger in size than ε₂ in both, and no such range is 0.05 eV wide. Within that stretch it comes nearest at 2.57 eV, where ε is −4.0 + 44i across c and 4.8 + 65i along c.", "The remaining notes are on the crystal's structure and ground state.", "The crystal lies 25 meV per atom above another structure of this formula, one built by analogy with a form of MoNi₂Ir, in space group Pnma."]}, "run_times": {"this_property": ["r²SCAN single point with independent-particle optics (4 atoms, 1,152 k-points, 288-point k-mesh for the optics, 72 bands, k·p interpolation between the k-points): 64 s on 4 vCPUs (Intel Xeon)."]}}